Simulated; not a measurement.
{"subject": "A step of wet etching: the Si–O bond of Si(NH₂)₂(OH)–OSiH₃, attacked in water by H₃O⁺ (hydrolysis), with 3 further water molecules", "context": "The cluster is a free molecule that stands for one site of silicon oxynitride, with no lattice to hold it. The etchant is met in acid baths. Clusters and etchants are crossed systematically, so this needn't be a workable etch, and one step's rate isn't a film's etch rate.", "cluster_smiles": "N[Si:1](N)(O)[O:2][SiH3]", "etchant_smiles": "[OH3+:3]", "numbered_atoms": "1 is the centre, 2 leaves it, and 3 or an atom like it attacks. Protons on N, O, S and halogens are free to move, so the names are of the starting forms.", "total_charge": 1, "method": {"search": "A learned potential (OrbMol-v2), with a correction for the solvent that we fitted to DFT, searched at random for the complexes, intermediates and saddles, with protons passing directly or by way of the other molecules. It kept only paths on which the named etchant breaks the named bond, though a water may bind the centre too, and which leave the cluster's other bonds whole. So an attack by another of the molecules, on another bond or on a capping group may be faster. Most of that search ran on a quicker network that we taught to copy the potential, which then refined the lowest. All structures are closed shells, so no path by way of radicals, or of the solid's own electrons and holes, was searched.", "structures_and_vibrations": "B3LYP-D4 in PySCF, in a C-PCM continuum of water with SMD's radii (but at least 2 Å for metals), then converged the lowest candidates, followed each saddle downhill to both its ends by relaxations in short steps, and gave the vibrations, by differences of its forces. Its basis is def2-SVP on H to F, and def2-TZVP on heavier atoms without the main groups' f functions, with diffuse functions on N, chalcogens and halogens. Every structure, vibration and energy here is from DFT or beyond. ", "energies": "Final energies are single points by PySCF, in the def2-TZVPD basis with density fitting, in SMD's continuum of water at 25 °C, with SMD18's radii for Br and I and at least 2 Å for each metal. Elements past Kr have def2's scalar-relativistic core potentials, and there is no other relativity, no spin–orbit coupling and no counterpoise correction. The second continuum is C-PCM, with 1.2 times the van der Waals radii (1.32 Å for H, and at least 2.4 Å for metals) and no surface tensions. The values in a vacuum are on the same structures. There most ions with two or more negative charges don't bind their last electrons, which only the basis holds in. CCSD(T) is a composite estimate of its basis limit in a vacuum, with ωB97M-V's solvation energy added: Hartree–Fock in quadruple zeta, MP2's correlation extrapolated from triple and quadruple zeta (both by PySCF), and Psi4's DLPNO-CCSD(T) less its local MP2 in triple zeta, with its normal cut-offs, but for a tight one on pairs and looser ones on triples. The bases are jun-cc-pV(n+d)Z for H, B to F and Al to Cl, cc-pwCVnZ for the d block, and aug-cc-pwCVnZ less its highest diffuse shell for the heavier p block, with core potentials from Cu on. The d block's outer cores and the heavier p block's d shells are correlated, and other cores are frozen. On 14 small reactions of ours, the local approximation was 0.014 eV (0.6% of their mean size) from canonical CCSD(T) on average, and at most 0.04 eV (3%), and bound every complex a little too weakly.", "charges_and_bond_orders": "Charges, Wiberg's bond orders (both in intrinsic atomic orbitals) and frontier levels are ωB97M-V's in SMD. Atoms are numbered by their lines in that point's own structure, and angles are in degrees.", "free_energies": "A free energy adds to each method's energy the zero-point and thermal terms of a rigid rotor and harmonic oscillator, with Grimme's free-rotor entropy for soft modes, at 1 mol/L. Each state is the lowest arrangement that was found for it, with no symmetry number or entropy of conformers, so values are for one bond. Changes of conformer and of hydrogen bonds, the moves of protons away from an intermediate's centre or within the reactants' and products' complexes, and a metal's uptake of water are all taken to be fast.", "barriers_and_rates": "The barrier is the largest rise in free energy along the path, from the separate reactants, their complex, or any intermediate that is reached before that rise's top. B3LYP-D4, with estimated thermal terms, judges which minima off the path are so reached. But where such a minimum seemed deep enough to raise the barrier, and its way in lay within about 30 kJ/mol of that top, ωB97M-V at 25 °C settles it for all methods. Every method's barrier is along the path that is lowest by ωB97M-V, which needn't be its own lowest. Rates are Eyring's, with no tunnelling or recrossing. The continuum is that of pure water at 25 °C at every temperature, which is a rough stand-in for a hot or concentrated bath, and its own entropy is counted in the energy. Bringing molecules together costs a gas's entropy here, so a barrier from the separate reactants probably grows too fast with temperature, by roughly 15 kJ/mol in 100 K, and these rates give no reliable activation energy."}, "known_errors": "These calculations missed their check against measurements, in every method. On 31 measured rates of molecules in water, ωB97M-V's barriers are 13 kJ/mol (17%) off on average, which is over a hundredfold in rate. It orders 49 of 53 clearly different pairs of molecules' rates rightly, but its differences are about as far off as the measured ones are large. Against 19 etch rates of Si, Ge and their compounds, each taken as one site's barrier, it's 27 kJ/mol (30%) off, and orders only 16 of 21 clear pairs rightly, so it doesn't predict selectivities. Its 22 activation energies are 30 kJ/mol (51%) too low on average. No molecule tested an oxidation, fluoride's attack on Si, or any bond of Si or Ge but Si–O, and nothing tested HfO₂, ZrO₂, a low-k film or any III–V compound but AlN. For Si–O bonds, ωB97M-V's barriers are 13 kJ/mol (19%) too high on average for four methylsiloxanes with H₃O⁺ and OH⁻, but 30 (30%) too low against six etch rates of silica. Water's own path also runs in such a bath, so a barrier above water's doesn't mean that this etchant slows the step. In our own tests, three new searches in place of the one, with an earlier and less thorough way of following them up, moved 102 barriers by 4 kJ/mol (6%) on average, 13 of them by over 10, and by at most 26. Converging and vibrating the structures again in a triple-zeta basis on every atom moved 21 smaller cases' barriers by 1.2 kJ/mol (1.4%) on average, and by at most 4. The forces leave out the grid's response. Adding it, on a finer grid, moved 34 structures' free energies by 0.3 kJ/mol on average (0.4% of a typical barrier), and by at most 3.", "separate_reactants": {"about": "The zero of every level is the cluster alone at 1 mol/L, and the etchant together with its waters at 1 mol/L, each in the continuum.", "cluster": {"centre": "Si2", "centre's_charge": 1.85, "centre's_neighbours": [{"atoms": "Si2–O5", "group": "O(Si), which leaves", "length_ang": 1.643, "bond_order": 0.69, "charge": -1.02, "hydrogen_bonds_accepted": 0}, {"atoms": "Si2–N1", "group": "NH₂", "length_ang": 1.702, "bond_order": 0.82, "charge": -1.06, "hydrogen_bonds_accepted": 0, "angle_from_the_leaving_atom": 107}, {"atoms": "Si2–N3", "group": "NH₂", "length_ang": 1.7, "bond_order": 0.83, "charge": -1.06, "hydrogen_bonds_accepted": 0, "angle_from_the_leaving_atom": 117}, {"atoms": "Si2–O4", "group": "OH", "length_ang": 1.658, "bond_order": 0.72, "charge": -0.92, "hydrogen_bonds_accepted": 0, "angle_from_the_leaving_atom": 101}], "highest_filled_eV": -9.888, "lowest_empty_eV": 0.752}, "etchant_with_its_waters": {"molecules": "H₃O⁺ + 3 H₂O", "highest_filled_eV": -12.24, "imaginary_modes_counted_as_real_per_cm": ["30i"]}}, "mechanism": "associative: the centre takes a new group, and the bond breaks afterwards", "lowest_path_found": [{"point": "the reactants' complex", "molecules": "Si₂H₉N₂O₂⁺ + 4 H₂O", "free_energy_at_25_C_kJ_per_mol": {"ωB97M-V": -12.9, "PBE0-D3(BJ)": -19.3, "r²SCAN-D4": -15.2, "LC-ωPBE-D3(BJ)": -14.1, "CCSD(T)": -14.0, "ωB97M-V in C-PCM": -19.0}, "energy_without_thermal_terms_by_ωB97M-V_kJ_per_mol": -79.9, "centre": "Si2", "centre's_charge": 1.9, "centre's_neighbours": [{"atoms": "Si2–O5", "group": "O(Si), which leaves", "length_ang": 1.614, "bond_order": 0.75, "charge": -1.01, "hydrogen_bonds_accepted": 0}, {"atoms": "Si2–N1", "group": "NH₃", "length_ang": 1.829, "bond_order": 0.54, "charge": -0.82, "hydrogen_bonds_accepted": 0, "angle_from_the_leaving_atom": 103}, {"atoms": "Si2–N3", "group": "NH₂", "length_ang": 1.675, "bond_order": 0.88, "charge": -1.05, "hydrogen_bonds_accepted": 0, "angle_from_the_leaving_atom": 110}, {"atoms": "Si2–O4", "group": "OH", "length_ang": 1.614, "bond_order": 0.82, "charge": -0.92, "hydrogen_bonds_accepted": 0, "angle_from_the_leaving_atom": 116}], "imaginary_modes_counted_as_real_per_cm": ["17i"]}, {"point": "saddle 1", "what": "Between the two ends of its descents, Si2–O8 forms.", "unstable_mode_per_cm": "131i", "that_mode_mostly_changes": ["Si2–O8"], "free_energy_at_25_C_kJ_per_mol": {"ωB97M-V": 4.8, "PBE0-D3(BJ)": 6.1, "r²SCAN-D4": 5.0, "LC-ωPBE-D3(BJ)": 6.3, "CCSD(T)": 6.7, "ωB97M-V in C-PCM": -0.8}, "energy_without_thermal_terms_by_ωB97M-V_kJ_per_mol": -73.1, "centre": "Si2", "centre's_charge": 1.84, "centre's_neighbours": [{"atoms": "Si2–O5", "group": "O(Si), which leaves", "length_ang": 1.622, "bond_order": 0.72, "charge": -1.01, "hydrogen_bonds_accepted": 0}, {"atoms": "Si2–N1", "group": "NH₃", "length_ang": 1.871, "bond_order": 0.52, "charge": -0.78, "hydrogen_bonds_accepted": 0, "angle_from_the_leaving_atom": 96}, {"atoms": "Si2–N3", "group": "NH₂", "length_ang": 1.715, "bond_order": 0.8, "charge": -1.02, "hydrogen_bonds_accepted": 1, "angle_from_the_leaving_atom": 118}, {"atoms": "Si2–O4", "group": "OH", "length_ang": 1.63, "bond_order": 0.79, "charge": -0.91, "hydrogen_bonds_accepted": 0, "angle_from_the_leaving_atom": 115}, {"atoms": "Si2–O8", "group": "OH₂", "length_ang": 2.294, "bond_order": 0.21, "charge": -0.73, "hydrogen_bonds_accepted": 0, "angle_from_the_leaving_atom": 86}]}, {"point": "intermediate 1", "what": "an adduct", "molecules": "Si₂H₁₁N₂O₃⁺ + 3 H₂O", "free_energy_at_25_C_kJ_per_mol": {"ωB97M-V": -12.8, "PBE0-D3(BJ)": -13.7, "r²SCAN-D4": -17.0, "LC-ωPBE-D3(BJ)": -14.2, "CCSD(T)": -11.6, "ωB97M-V in C-PCM": -19.9}, "energy_without_thermal_terms_by_ωB97M-V_kJ_per_mol": -94.8, "centre": "Si2", "centre's_charge": 1.82, "centre's_neighbours": [{"atoms": "Si2–O5", "group": "O(Si), which leaves", "length_ang": 1.647, "bond_order": 0.68, "charge": -1.02, "hydrogen_bonds_accepted": 0}, {"atoms": "Si2–N1", "group": "NH₃", "length_ang": 1.946, "bond_order": 0.45, "charge": -0.77, "hydrogen_bonds_accepted": 0, "angle_from_the_leaving_atom": 90}, {"atoms": "Si2–N3", "group": "NH₂", "length_ang": 1.727, "bond_order": 0.79, "charge": -1.02, "hydrogen_bonds_accepted": 1, "angle_from_the_leaving_atom": 116}, {"atoms": "Si2–O4", "group": "OH", "length_ang": 1.654, "bond_order": 0.75, "charge": -0.92, "hydrogen_bonds_accepted": 0, "angle_from_the_leaving_atom": 117}, {"atoms": "Si2–O8", "group": "OH₂", "length_ang": 1.898, "bond_order": 0.41, "charge": -0.71, "hydrogen_bonds_accepted": 0, "angle_from_the_leaving_atom": 92}]}, {"point": "saddle 2", "what": "Between the two ends of its descents, H26 moves from O8 to O9.", "unstable_mode_per_cm": "554i", "that_mode_mostly_changes": ["O8–H26", "O9–H26"], "free_energy_at_25_C_kJ_per_mol": {"ωB97M-V": -7.1, "PBE0-D3(BJ)": -13.4, "r²SCAN-D4": -18.4, "LC-ωPBE-D3(BJ)": -12.0, "CCSD(T)": -3.8, "ωB97M-V in C-PCM": -10.3}, "energy_without_thermal_terms_by_ωB97M-V_kJ_per_mol": -81.3, "note": "By ωB97M-V, with the thermal terms, it lies under a neighbouring minimum, and so is no barrier from that side.", "centre": "Si2", "centre's_charge": 1.82, "centre's_neighbours": [{"atoms": "Si2–O5", "group": "O(Si), which leaves", "length_ang": 1.653, "bond_order": 0.67, "charge": -1.02, "hydrogen_bonds_accepted": 0}, {"atoms": "Si2–N1", "group": "NH₃", "length_ang": 1.971, "bond_order": 0.43, "charge": -0.76, "hydrogen_bonds_accepted": 0, "angle_from_the_leaving_atom": 89}, {"atoms": "Si2–N3", "group": "NH₂", "length_ang": 1.734, "bond_order": 0.78, "charge": -1.01, "hydrogen_bonds_accepted": 1, "angle_from_the_leaving_atom": 116}, {"atoms": "Si2–O4", "group": "OH", "length_ang": 1.668, "bond_order": 0.73, "charge": -0.91, "hydrogen_bonds_accepted": 0, "angle_from_the_leaving_atom": 119}, {"atoms": "Si2–O8", "group": "OH", "length_ang": 1.826, "bond_order": 0.48, "charge": -0.78, "hydrogen_bonds_accepted": 1, "angle_from_the_leaving_atom": 90}], "other_changing_bonds": [{"atoms": "O8–H26", "length_ang": 1.231, "bond_order": 0.4}, {"atoms": "O9–H26", "length_ang": 1.188, "bond_order": 0.44}], "other_imaginary_modes_counted_as_real_per_cm": ["21i"]}, {"point": "intermediate 2", "what": "an adduct", "molecules": "Si₂H₁₀N₂O₃ + H₃O⁺ + 2 H₂O", "free_energy_at_25_C_kJ_per_mol": {"ωB97M-V": 2.0, "PBE0-D3(BJ)": -4.2, "r²SCAN-D4": -8.5, "LC-ωPBE-D3(BJ)": -1.8, "CCSD(T)": 5.1, "ωB97M-V in C-PCM": 3.1}, "energy_without_thermal_terms_by_ωB97M-V_kJ_per_mol": -83.2, "centre": "Si2", "centre's_charge": 1.82, "centre's_neighbours": [{"atoms": "Si2–O5", "group": "O(Si), which leaves", "length_ang": 1.664, "bond_order": 0.67, "charge": -1.02, "hydrogen_bonds_accepted": 0}, {"atoms": "Si2–N1", "group": "NH₃", "length_ang": 1.995, "bond_order": 0.41, "charge": -0.76, "hydrogen_bonds_accepted": 0, "angle_from_the_leaving_atom": 86}, {"atoms": "Si2–N3", "group": "NH₂", "length_ang": 1.743, "bond_order": 0.75, "charge": -1.01, "hydrogen_bonds_accepted": 1, "angle_from_the_leaving_atom": 118}, {"atoms": "Si2–O4", "group": "OH", "length_ang": 1.675, "bond_order": 0.71, "charge": -0.92, "hydrogen_bonds_accepted": 0, "angle_from_the_leaving_atom": 116}, {"atoms": "Si2–O8", "group": "OH", "length_ang": 1.781, "bond_order": 0.55, "charge": -0.85, "hydrogen_bonds_accepted": 1, "angle_from_the_leaving_atom": 96}]}, {"point": "saddle 3", "what": "Between the two ends of its descents, H14 moves from O10 to N3 and H25 moves from O9 to O10.", "unstable_mode_per_cm": "515i", "that_mode_mostly_changes": ["O10–H25", "O9–H25"], "free_energy_at_25_C_kJ_per_mol": {"ωB97M-V": 2.8, "PBE0-D3(BJ)": -7.2, "r²SCAN-D4": -14.5, "LC-ωPBE-D3(BJ)": -3.0, "CCSD(T)": 8.2, "ωB97M-V in C-PCM": 1.5}, "energy_without_thermal_terms_by_ωB97M-V_kJ_per_mol": -75.9, "centre": "Si2", "centre's_charge": 1.83, "centre's_neighbours": [{"atoms": "Si2–O5", "group": "O(Si), which leaves", "length_ang": 1.663, "bond_order": 0.66, "charge": -1.02, "hydrogen_bonds_accepted": 0}, {"atoms": "Si2–N1", "group": "NH₃", "length_ang": 2.012, "bond_order": 0.4, "charge": -0.76, "hydrogen_bonds_accepted": 0, "angle_from_the_leaving_atom": 86}, {"atoms": "Si2–N3", "group": "NH₂", "length_ang": 1.759, "bond_order": 0.72, "charge": -0.99, "hydrogen_bonds_accepted": 1, "angle_from_the_leaving_atom": 116}, {"atoms": "Si2–O4", "group": "OH", "length_ang": 1.676, "bond_order": 0.72, "charge": -0.91, "hydrogen_bonds_accepted": 0, "angle_from_the_leaving_atom": 119}, {"atoms": "Si2–O8", "group": "OH", "length_ang": 1.75, "bond_order": 0.58, "charge": -0.88, "hydrogen_bonds_accepted": 1, "angle_from_the_leaving_atom": 92}], "other_changing_bonds": [{"atoms": "N3–H14", "length_ang": 1.637, "bond_order": 0.18}, {"atoms": "O9–H25", "length_ang": 1.179, "bond_order": 0.45}, {"atoms": "O10–H14", "length_ang": 1.035, "bond_order": 0.65}, {"atoms": "O10–H25", "length_ang": 1.239, "bond_order": 0.39}]}, {"point": "intermediate 3", "what": "an adduct", "molecules": "Si₂H₁₁N₂O₃⁺ + 3 H₂O", "free_energy_at_25_C_kJ_per_mol": {"ωB97M-V": -69.1, "PBE0-D3(BJ)": -71.0, "r²SCAN-D4": -75.0, "LC-ωPBE-D3(BJ)": -71.9, "CCSD(T)": -72.2, "ωB97M-V in C-PCM": -73.0}, "energy_without_thermal_terms_by_ωB97M-V_kJ_per_mol": -155.2, "centre": "Si2", "centre's_charge": 1.86, "centre's_neighbours": [{"atoms": "Si2–O5", "group": "O(Si), which leaves", "length_ang": 1.644, "bond_order": 0.68, "charge": -1.03, "hydrogen_bonds_accepted": 0}, {"atoms": "Si2–N1", "group": "NH₃", "length_ang": 1.957, "bond_order": 0.45, "charge": -0.76, "hydrogen_bonds_accepted": 0, "angle_from_the_leaving_atom": 90}, {"atoms": "Si2–N3", "group": "NH₃", "length_ang": 1.951, "bond_order": 0.45, "charge": -0.75, "hydrogen_bonds_accepted": 0, "angle_from_the_leaving_atom": 90}, {"atoms": "Si2–O4", "group": "OH", "length_ang": 1.668, "bond_order": 0.7, "charge": -0.88, "hydrogen_bonds_accepted": 1, "angle_from_the_leaving_atom": 117}, {"atoms": "Si2–O8", "group": "OH", "length_ang": 1.639, "bond_order": 0.78, "charge": -0.93, "hydrogen_bonds_accepted": 0, "angle_from_the_leaving_atom": 121}], "imaginary_modes_counted_as_real_per_cm": ["12i"]}, {"point": "saddle 4", "what": "Between the two ends of its descents, Si2–O8 forms.", "unstable_mode_per_cm": "93i", "that_mode_mostly_changes": ["Si2–O8"], "free_energy_at_25_C_kJ_per_mol": {"ωB97M-V": -30.5, "PBE0-D3(BJ)": -25.1, "r²SCAN-D4": -33.1, "LC-ωPBE-D3(BJ)": -30.0, "CCSD(T)": -28.1, "ωB97M-V in C-PCM": -33.1}, "energy_without_thermal_terms_by_ωB97M-V_kJ_per_mol": -120.1, "centre": "Si2", "centre's_charge": 1.82, "centre's_neighbours": [{"atoms": "Si2–O5", "group": "O(Si), which leaves", "length_ang": 1.67, "bond_order": 0.65, "charge": -1.03, "hydrogen_bonds_accepted": 0}, {"atoms": "Si2–N1", "group": "NH₃", "length_ang": 1.937, "bond_order": 0.47, "charge": -0.75, "hydrogen_bonds_accepted": 0, "angle_from_the_leaving_atom": 95}, {"atoms": "Si2–N3", "group": "NH₃", "length_ang": 1.926, "bond_order": 0.47, "charge": -0.76, "hydrogen_bonds_accepted": 0, "angle_from_the_leaving_atom": 96}, {"atoms": "Si2–O4", "group": "OH", "length_ang": 1.685, "bond_order": 0.69, "charge": -0.91, "hydrogen_bonds_accepted": 0, "angle_from_the_leaving_atom": 103}, {"atoms": "Si2–O7", "group": "OH", "length_ang": 1.704, "bond_order": 0.65, "charge": -0.88, "hydrogen_bonds_accepted": 1, "angle_from_the_leaving_atom": 101}, {"atoms": "Si2–O8", "group": "OH₂", "length_ang": 2.451, "bond_order": 0.16, "charge": -0.76, "hydrogen_bonds_accepted": 0, "angle_from_the_leaving_atom": 178}]}, {"point": "intermediate 4", "what": "an adduct", "molecules": "Si₂H₁₃N₂O₄⁺ + 2 H₂O", "free_energy_at_25_C_kJ_per_mol": {"ωB97M-V": -42.4, "PBE0-D3(BJ)": -39.2, "r²SCAN-D4": -47.3, "LC-ωPBE-D3(BJ)": -45.6, "CCSD(T)": -39.5, "ωB97M-V in C-PCM": -43.8}, "energy_without_thermal_terms_by_ωB97M-V_kJ_per_mol": -136.1, "centre": "Si2", "centre's_charge": 1.8, "centre's_neighbours": [{"atoms": "Si2–O5", "group": "O(Si), which leaves", "length_ang": 1.711, "bond_order": 0.6, "charge": -1.03, "hydrogen_bonds_accepted": 0}, {"atoms": "Si2–N1", "group": "NH₃", "length_ang": 1.956, "bond_order": 0.45, "charge": -0.75, "hydrogen_bonds_accepted": 0, "angle_from_the_leaving_atom": 92}, {"atoms": "Si2–N3", "group": "NH₃", "length_ang": 1.947, "bond_order": 0.45, "charge": -0.75, "hydrogen_bonds_accepted": 0, "angle_from_the_leaving_atom": 91}, {"atoms": "Si2–O4", "group": "OH₂", "length_ang": 1.926, "bond_order": 0.38, "charge": -0.7, "hydrogen_bonds_accepted": 0, "angle_from_the_leaving_atom": 177}, {"atoms": "Si2–O7", "group": "OH", "length_ang": 1.736, "bond_order": 0.59, "charge": -0.88, "hydrogen_bonds_accepted": 1, "angle_from_the_leaving_atom": 96}, {"atoms": "Si2–O8", "group": "OH", "length_ang": 1.72, "bond_order": 0.62, "charge": -0.95, "hydrogen_bonds_accepted": 0, "angle_from_the_leaving_atom": 95}]}, {"point": "saddle 5", "what": "Between the two ends of its descents, H24 moves from O7 to O9, H25 moves from O9 to O10 and H26 moves from O10 to O5.", "unstable_mode_per_cm": "526i", "that_mode_mostly_changes": ["O9–H25", "O10–H25"], "free_energy_at_25_C_kJ_per_mol": {"ωB97M-V": -12.8, "PBE0-D3(BJ)": -15.5, "r²SCAN-D4": -27.1, "LC-ωPBE-D3(BJ)": -19.3, "CCSD(T)": -5.4, "ωB97M-V in C-PCM": -6.7}, "energy_without_thermal_terms_by_ωB97M-V_kJ_per_mol": -100.6, "centre": "Si2", "centre's_charge": 1.79, "centre's_neighbours": [{"atoms": "Si2–O5", "group": "O(Si), which leaves", "length_ang": 1.788, "bond_order": 0.51, "charge": -0.99, "hydrogen_bonds_accepted": 1}, {"atoms": "Si2–N1", "group": "NH₃", "length_ang": 1.963, "bond_order": 0.43, "charge": -0.75, "hydrogen_bonds_accepted": 0, "angle_from_the_leaving_atom": 87}, {"atoms": "Si2–N3", "group": "NH₃", "length_ang": 1.977, "bond_order": 0.43, "charge": -0.75, "hydrogen_bonds_accepted": 0, "angle_from_the_leaving_atom": 89}, {"atoms": "Si2–O4", "group": "OH", "length_ang": 1.746, "bond_order": 0.59, "charge": -0.92, "hydrogen_bonds_accepted": 0, "angle_from_the_leaving_atom": 88}, {"atoms": "Si2–O7", "group": "OH", "length_ang": 1.766, "bond_order": 0.55, "charge": -0.87, "hydrogen_bonds_accepted": 1, "angle_from_the_leaving_atom": 89}, {"atoms": "Si2–O8", "group": "OH", "length_ang": 1.745, "bond_order": 0.6, "charge": -0.95, "hydrogen_bonds_accepted": 0, "angle_from_the_leaving_atom": 178}], "other_changing_bonds": [{"atoms": "O5–H26", "length_ang": 1.544, "bond_order": 0.17}, {"atoms": "O7–H24", "length_ang": 1.531, "bond_order": 0.19}, {"atoms": "O9–H24", "length_ang": 1.029, "bond_order": 0.65}, {"atoms": "O9–H25", "length_ang": 1.249, "bond_order": 0.38}, {"atoms": "O10–H25", "length_ang": 1.17, "bond_order": 0.45}, {"atoms": "O10–H26", "length_ang": 1.029, "bond_order": 0.66}]}, {"point": "intermediate 5", "what": "an adduct", "molecules": "Si₂H₁₃N₂O₄⁺ + 2 H₂O", "free_energy_at_25_C_kJ_per_mol": {"ωB97M-V": -20.3, "PBE0-D3(BJ)": -16.8, "r²SCAN-D4": -23.8, "LC-ωPBE-D3(BJ)": -23.8, "CCSD(T)": -16.2, "ωB97M-V in C-PCM": -25.3}, "energy_without_thermal_terms_by_ωB97M-V_kJ_per_mol": -113.8, "centre": "Si2", "centre's_charge": 1.81, "centre's_neighbours": [{"atoms": "Si2–O5", "group": "OH(Si), which leaves", "length_ang": 1.911, "bond_order": 0.38, "charge": -0.84, "hydrogen_bonds_accepted": 0}, {"atoms": "Si2–N1", "group": "NH₃", "length_ang": 1.948, "bond_order": 0.45, "charge": -0.75, "hydrogen_bonds_accepted": 0, "angle_from_the_leaving_atom": 86}, {"atoms": "Si2–N3", "group": "NH₃", "length_ang": 1.968, "bond_order": 0.44, "charge": -0.75, "hydrogen_bonds_accepted": 0, "angle_from_the_leaving_atom": 87}, {"atoms": "Si2–O4", "group": "OH", "length_ang": 1.732, "bond_order": 0.6, "charge": -0.91, "hydrogen_bonds_accepted": 0, "angle_from_the_leaving_atom": 83}, {"atoms": "Si2–O7", "group": "OH", "length_ang": 1.729, "bond_order": 0.59, "charge": -0.9, "hydrogen_bonds_accepted": 1, "angle_from_the_leaving_atom": 86}, {"atoms": "Si2–O8", "group": "OH", "length_ang": 1.714, "bond_order": 0.64, "charge": -0.95, "hydrogen_bonds_accepted": 0, "angle_from_the_leaving_atom": 179}]}, {"point": "saddle 6", "what": "Between the two ends of its descents, Si2–O5 breaks.", "unstable_mode_per_cm": "81i", "that_mode_mostly_changes": ["Si2–O5"], "free_energy_at_25_C_kJ_per_mol": {"ωB97M-V": -14.2, "PBE0-D3(BJ)": -9.0, "r²SCAN-D4": -16.7, "LC-ωPBE-D3(BJ)": -14.1, "CCSD(T)": -10.8, "ωB97M-V in C-PCM": -18.4}, "energy_without_thermal_terms_by_ωB97M-V_kJ_per_mol": -104.9, "centre": "Si2", "centre's_charge": 1.83, "centre's_neighbours": [{"atoms": "Si2–O5", "group": "OH(Si), which leaves", "length_ang": 2.391, "bond_order": 0.16, "charge": -0.88, "hydrogen_bonds_accepted": 0}, {"atoms": "Si2–N1", "group": "NH₃", "length_ang": 1.93, "bond_order": 0.47, "charge": -0.76, "hydrogen_bonds_accepted": 0, "angle_from_the_leaving_atom": 82}, {"atoms": "Si2–N3", "group": "NH₃", "length_ang": 1.934, "bond_order": 0.47, "charge": -0.75, "hydrogen_bonds_accepted": 0, "angle_from_the_leaving_atom": 83}, {"atoms": "Si2–O4", "group": "OH", "length_ang": 1.691, "bond_order": 0.66, "charge": -0.9, "hydrogen_bonds_accepted": 0, "angle_from_the_leaving_atom": 78}, {"atoms": "Si2–O7", "group": "OH", "length_ang": 1.704, "bond_order": 0.65, "charge": -0.88, "hydrogen_bonds_accepted": 1, "angle_from_the_leaving_atom": 80}, {"atoms": "Si2–O8", "group": "OH", "length_ang": 1.679, "bond_order": 0.68, "charge": -0.94, "hydrogen_bonds_accepted": 0, "angle_from_the_leaving_atom": 178}]}, {"point": "the products' complex", "molecules": "SiH₉N₂O₃⁺ + SiH₄O + 2 H₂O", "free_energy_at_25_C_kJ_per_mol": {"ωB97M-V": -56.7, "PBE0-D3(BJ)": -58.7, "r²SCAN-D4": -64.3, "LC-ωPBE-D3(BJ)": -58.6, "CCSD(T)": -59.8, "ωB97M-V in C-PCM": -60.3}, "energy_without_thermal_terms_by_ωB97M-V_kJ_per_mol": -143.1, "centre": "Si2", "centre's_charge": 1.86, "centre's_neighbours": [{"atoms": "Si2–O5", "group": "OH(Si), which leaves", "length_ang": 3.847, "bond_order": 0, "charge": -0.9, "hydrogen_bonds_accepted": 1}, {"atoms": "Si2–N1", "group": "NH₃", "length_ang": 1.945, "bond_order": 0.46, "charge": -0.76, "hydrogen_bonds_accepted": 0}, {"atoms": "Si2–N3", "group": "NH₃", "length_ang": 1.959, "bond_order": 0.45, "charge": -0.76, "hydrogen_bonds_accepted": 0}, {"atoms": "Si2–O4", "group": "OH", "length_ang": 1.659, "bond_order": 0.72, "charge": -0.92, "hydrogen_bonds_accepted": 0}, {"atoms": "Si2–O7", "group": "OH", "length_ang": 1.659, "bond_order": 0.73, "charge": -0.92, "hydrogen_bonds_accepted": 0}, {"atoms": "Si2–O8", "group": "OH", "length_ang": 1.652, "bond_order": 0.72, "charge": -0.9, "hydrogen_bonds_accepted": 1}]}], "net_reaction": {"about": "That bond's reaction with the neutral reagent, between separate molecules in the continuum with no explicit water, each at 1 mol/L but for water, which is pure. Against eight measured equilibria, ωB97M-V's net reactions are 28 kJ/mol (109%) too favourable for the four in which HF replaces a borate's OH, and 6 (47%) off on average for the rest.", "smiles": "N[Si](N)(O)O[SiH3] + O >> N[Si](N)(O)O + O[SiH3]", "free_energy_at_25_C_kJ_per_mol": {"ωB97M-V": 6.2, "PBE0-D3(BJ)": 7.1, "r²SCAN-D4": 6.1, "LC-ωPBE-D3(BJ)": 8.2, "CCSD(T)": 8.4, "ωB97M-V in C-PCM": 6.8}, "energy_without_thermal_terms_by_ωB97M-V_kJ_per_mol": 20.0}, "starts_in_the_search": 11300, "series": ["Si–OSiH₃, with OH or NH₂ on the centre, in which what changes is the number of NH₂ groups on the centre", "Si(NH₂)₂(OH)–OSiH₃ with each etchant"], "structures_ang": {"the separate cluster": ["N 0.724 0.107 1.628", "Si -0.572 0.125 0.525", "N -0.948 1.754 0.217", "O -1.983 -0.631 0.955", "O -0.111 -0.798 -0.753", "Si 1.092 -1.103 -1.828", "H 1.263 -0.742 1.788", "H 0.705 0.691 2.461", "H -1.824 2.013 -0.232", "H -0.217 2.435 0.027", "H -2.483 -0.242 1.688", "H 0.589 -2.088 -2.815", "H 2.276 -1.665 -1.131", "H 1.488 0.143 -2.530"], "the reactants' complex": ["N -0.160 -1.346 0.229", "Si 1.393 -0.483 0.666", "N 2.728 -1.486 0.545", "O 1.500 0.724 -0.401", "O 1.144 -0.061 2.203", "Si 0.631 0.974 3.383", "O -2.320 0.552 0.638", "O -0.156 -1.960 -2.506", "O -0.761 1.928 -1.128", "O -0.788 0.508 -3.496", "H -0.306 -2.198 0.784", "H -0.998 -0.745 0.382", "H 3.132 -1.750 -0.351", "H 3.014 -2.105 1.300", "H 0.690 1.237 -0.678", "H 1.110 0.453 4.683", "H -0.850 1.029 3.371", "H 1.186 2.324 3.133", "H -3.230 0.330 0.386", "H -2.380 0.885 1.548", "H -1.420 1.563 -0.488", "H 0.734 -2.174 -2.825", "H -0.166 -1.630 -0.785", "H -0.834 2.893 -1.079", "H -0.851 1.080 -2.695", "H -0.373 -1.084 -2.916", "H -1.667 0.543 -3.903"], "saddle 1": ["N -0.747 1.770 1.058", "Si -0.789 0.197 0.047", "N -0.669 -0.881 1.376", "O -2.183 0.553 -0.719", "O 0.558 0.499 -0.803", "Si 2.094 0.269 -1.332", "O 1.768 1.801 2.421", "O -0.893 -1.783 -1.107", "O -2.669 -0.935 -2.984", "O 2.099 -0.914 2.074", "H -0.802 2.598 0.454", "H 0.147 1.852 1.596", "H -0.956 -1.847 1.234", "H -1.011 -0.549 2.278", "H -2.456 0.067 -1.529", "H 2.188 0.793 -2.714", "H 2.419 -1.178 -1.326", "H 3.039 1.001 -0.459", "H 1.999 0.843 2.336", "H 2.427 2.265 1.883", "H -0.056 -2.214 -1.342", "H -1.520 1.853 1.729", "H -1.398 -1.682 -1.945", "H -2.448 -0.535 -3.840", "H -3.507 -1.405 -3.125", "H 2.225 -1.419 2.891", "H 1.140 -1.021 1.847"], "intermediate 1": ["N -1.520 1.988 -1.276", "Si -0.103 0.825 -0.621", "N 0.296 1.947 0.629", "O 0.518 0.808 -2.154", "O -1.228 -0.318 -0.248", "Si -1.663 -1.895 -0.172", "O 2.322 -1.399 -2.177", "O 1.326 -0.261 -0.005", "O 0.887 -1.375 2.289", "O -0.640 0.743 3.054", "H -2.046 1.528 -2.025", "H -2.203 2.229 -0.549", "H 1.257 1.962 0.968", "H -0.425 1.228 2.215", "H 1.223 0.165 -2.361", "H -2.732 -2.151 -1.168", "H -0.507 -2.777 -0.465", "H -2.181 -2.190 1.185", "H 2.005 -2.255 -2.507", "H 3.283 -1.403 -2.315", "H -0.071 2.896 0.596", "H -1.174 2.873 -1.664", "H 1.756 -0.861 -0.671", "H 1.669 -1.448 2.858", "H 0.322 -0.669 2.700", "H 1.219 -0.742 0.885", "H -1.589 0.553 3.000"], "saddle 2": ["N -1.571 1.854 -1.739", "Si -0.558 0.214 -1.326", "N -2.024 -0.554 -0.807", "O -0.026 0.281 -2.905", "O 0.272 1.062 -0.175", "Si 1.716 1.692 0.265", "O 2.705 -1.093 2.618", "O 0.434 -1.273 -0.953", "O 0.516 -1.951 1.366", "O -1.712 -0.657 2.032", "H -2.255 1.732 -2.492", "H -2.081 2.214 -0.926", "H -2.065 -1.571 -0.847", "H -1.957 -0.550 1.075", "H 0.633 -0.380 -3.159", "H 1.942 2.981 -0.439", "H 1.694 1.933 1.726", "H 2.827 0.767 -0.067", "H 3.417 -0.872 1.996", "H 2.562 -0.277 3.125", "H -2.928 -0.168 -1.074", "H -0.940 2.603 -2.038", "H 0.267 -2.060 -1.496", "H 1.328 -1.593 1.829", "H -0.289 -1.509 1.770", "H 0.509 -1.627 0.223", "H -2.417 -1.198 2.418"], "intermediate 2": ["N -1.745 1.748 -2.029", "Si -0.548 0.254 -1.469", "N -1.912 -0.504 -0.692", "O -0.184 0.131 -3.099", "O 0.301 1.410 -0.626", "Si 1.518 1.689 0.432", "O 2.744 -1.421 2.528", "O 0.482 -1.116 -0.984", "O 0.476 -1.974 1.381", "O -1.489 -0.458 2.076", "H -2.483 1.460 -2.678", "H -2.203 2.201 -1.233", "H -1.896 -1.523 -0.666", "H -1.763 -0.369 1.118", "H 0.370 -0.625 -3.342", "H 1.948 3.099 0.278", "H 1.056 1.472 1.824", "H 2.678 0.799 0.168", "H 3.321 -0.930 1.920", "H 2.636 -0.833 3.293", "H -2.854 -0.196 -0.925", "H -1.205 2.478 -2.505", "H 1.393 -1.095 -1.311", "H 1.351 -1.732 1.837", "H -0.276 -1.422 1.800", "H 0.518 -1.645 0.382", "H -2.230 -0.897 2.521"], "saddle 3": ["N -1.361 1.032 -2.188", "Si 0.146 -0.042 -1.398", "N 0.793 1.481 -0.803", "O 0.373 -0.562 -2.976", "O -1.023 -0.762 -0.460", "Si -1.384 -2.235 0.164", "O 1.866 -0.917 1.931", "O 1.415 -1.024 -0.699", "O -0.208 0.237 2.907", "O -0.554 2.108 1.417", "H -2.048 0.410 -2.622", "H -1.866 1.573 -1.480", "H 1.770 1.455 -0.511", "H -0.018 1.890 0.559", "H 1.054 -1.241 -3.081", "H -2.802 -2.202 0.597", "H -1.214 -3.293 -0.864", "H -0.537 -2.566 1.334", "H 1.958 -1.831 2.240", "H 1.701 -0.984 0.947", "H 0.652 2.316 -1.373", "H -1.064 1.691 -2.915", "H 2.291 -0.918 -1.097", "H -0.014 0.536 3.811", "H -0.374 1.176 2.213", "H 0.626 -0.254 2.562", "H -0.175 2.924 1.784"], "intermediate 3": ["N -0.415 -2.300 -1.522", "Si -0.225 -0.893 -0.176", "N 0.009 0.487 1.184", "O 1.420 -1.149 -0.061", "O -1.190 -1.742 0.848", "Si -2.678 -2.114 1.428", "O -0.881 2.800 -0.843", "O -0.868 0.150 -1.264", "O 1.699 3.247 -0.093", "O 3.215 0.980 -0.302", "H 0.123 -2.118 -2.376", "H -1.393 -2.387 -1.819", "H -0.880 0.920 1.453", "H 0.408 0.090 2.041", "H 1.825 -1.870 -0.565", "H -3.518 -2.682 0.345", "H -2.517 -3.113 2.510", "H -3.334 -0.896 1.966", "H -1.047 3.285 -1.666", "H 0.053 3.017 -0.593", "H 0.630 1.252 0.900", "H -0.135 -3.227 -1.183", "H -0.897 1.129 -1.092", "H 1.801 3.583 0.811", "H 2.279 2.446 -0.142", "H 2.626 0.202 -0.175", "H 3.891 0.902 0.388"], "saddle 4": ["N -0.213 0.256 1.596", "Si -0.360 -0.898 0.047", "N -0.156 -2.033 -1.495", "O 0.063 -2.255 0.951", "O -2.029 -0.943 0.072", "Si -3.263 -0.087 -0.585", "O -0.085 0.487 -0.907", "O 2.087 -0.808 -0.077", "O 0.722 2.974 -0.068", "O 3.002 1.647 0.695", "H -0.631 -0.149 2.439", "H -0.686 1.153 1.441", "H -0.616 -1.662 -2.333", "H 0.831 -2.178 -1.735", "H 0.187 -2.163 1.904", "H -3.199 -0.109 -2.069", "H -4.533 -0.713 -0.146", "H -3.234 1.326 -0.126", "H 0.461 0.384 -1.699", "H 0.350 2.138 -0.438", "H -0.555 -2.961 -1.320", "H 0.761 0.483 1.823", "H 2.467 -1.467 0.523", "H 0.827 3.567 -0.828", "H 2.230 2.223 0.469", "H 2.468 0.062 0.211", "H 3.106 1.726 1.655"], "intermediate 4": ["N -0.941 -0.199 -2.254", "Si -0.779 0.159 -0.338", "N -0.564 0.408 1.581", "O -0.827 -1.748 -0.075", "O -0.810 1.850 -0.599", "Si 0.341 2.971 -0.899", "O 0.947 -0.005 -0.424", "O -2.483 0.008 -0.157", "O 2.648 -0.809 1.518", "O 0.871 -2.860 1.517", "H -0.150 0.147 -2.807", "H -1.779 0.257 -2.626", "H -0.550 -0.468 2.112", "H 0.302 0.903 1.817", "H -1.705 -2.089 0.163", "H 1.092 2.676 -2.149", "H -0.336 4.283 -1.062", "H 1.314 3.082 0.219", "H 1.309 -0.511 -1.164", "H 2.591 -0.221 2.287", "H -1.337 0.965 1.955", "H -1.034 -1.197 -2.465", "H -2.939 0.853 -0.273", "H 2.064 -0.399 0.829", "H 1.292 -3.655 1.157", "H -0.136 -2.207 0.522", "H 1.598 -2.191 1.616"], "saddle 5": ["N -0.661 -0.886 -1.635", "Si -0.924 -0.335 0.231", "N -1.069 0.286 2.102", "O -0.909 -2.010 0.722", "O 0.857 -0.332 0.399", "Si 1.739 -1.489 1.186", "O -0.856 1.360 -0.262", "O -2.657 -0.269 0.044", "O 0.582 2.347 -2.122", "O 2.362 1.040 -1.169", "H 0.071 -0.349 -2.108", "H -1.517 -0.770 -2.183", "H -1.070 -0.475 2.786", "H -0.299 0.911 2.355", "H -1.645 -2.298 1.277", "H 3.125 -0.946 1.237", "H 1.291 -1.702 2.582", "H 1.803 -2.784 0.466", "H -1.751 1.722 -0.329", "H 0.684 3.306 -2.002", "H -1.936 0.812 2.244", "H -0.396 -1.872 -1.700", "H -3.104 -1.121 0.121", "H -0.080 2.021 -1.404", "H 1.590 1.751 -1.687", "H 1.782 0.510 -0.506", "H 2.988 1.569 -0.647"], "intermediate 5": ["N -0.745 -0.954 -1.620", "Si -0.994 -0.320 0.205", "N -1.012 0.357 2.052", "O -0.841 -1.961 0.738", "O 0.911 -0.343 0.347", "Si 1.762 -1.680 0.962", "O -0.824 1.307 -0.352", "O -2.703 -0.281 0.088", "O 0.660 2.163 -2.437", "O 2.445 1.485 -0.537", "H 0.135 -0.643 -2.041", "H -1.496 -0.605 -2.222", "H -1.137 -0.362 2.771", "H -0.151 0.859 2.288", "H -1.340 -2.222 1.523", "H 3.164 -1.192 0.947", "H 1.381 -1.967 2.357", "H 1.664 -2.853 0.075", "H -1.675 1.767 -0.387", "H 0.477 3.100 -2.604", "H -1.780 1.024 2.174", "H -0.763 -1.976 -1.683", "H -3.142 -1.121 0.274", "H 0.015 1.887 -1.733", "H 1.927 1.872 -1.290", "H 1.491 0.448 0.011", "H 2.572 2.211 0.095"], "saddle 6": ["N -1.112 -1.218 -1.826", "Si -1.286 -0.445 -0.066", "N -0.987 0.332 1.679", "O -1.023 -2.008 0.522", "O 1.100 -0.596 -0.108", "Si 1.912 -1.971 0.362", "O -0.917 1.100 -0.683", "O -2.964 -0.405 -0.015", "O 0.467 3.189 0.409", "O 2.510 1.619 -0.488", "H -0.138 -1.258 -2.142", "H -1.636 -0.701 -2.541", "H -1.444 -0.185 2.437", "H 0.012 0.379 1.908", "H -1.124 -2.158 1.472", "H 1.557 -3.100 -0.527", "H 3.365 -1.690 0.237", "H 1.614 -2.316 1.771", "H -0.680 1.180 -1.618", "H -0.138 2.508 0.027", "H -1.343 1.292 1.728", "H -1.467 -2.179 -1.839", "H -3.364 0.427 -0.306", "H 0.275 4.006 -0.076", "H 1.888 2.308 -0.141", "H 1.636 0.237 -0.267", "H 3.285 1.652 0.093"], "the products' complex": ["N 1.955 -0.469 -2.290", "Si 0.115 -0.662 -1.690", "N -1.741 -0.868 -1.099", "O 0.402 -2.294 -1.605", "O -1.138 0.718 1.675", "Si -2.281 1.892 1.922", "O -0.504 0.003 -3.077", "O 0.493 0.309 -0.407", "O 0.803 0.189 3.388", "O 2.597 -0.082 1.336", "H 2.220 0.509 -2.453", "H 2.610 -0.831 -1.589", "H -1.833 -1.256 -0.154", "H -2.237 0.029 -1.094", "H -0.301 -2.893 -1.317", "H -1.650 3.201 2.223", "H -3.184 1.526 3.042", "H -3.053 1.982 0.661", "H 0.096 0.313 -3.771", "H 0.711 -0.661 3.845", "H -2.276 -1.481 -1.724", "H 2.150 -0.980 -3.158", "H -0.174 0.489 0.305", "H -0.463 0.513 2.391", "H 1.928 0.095 0.633", "H 3.224 0.655 1.281", "H 1.530 0.056 2.727"]}, "run_times": ["search by a learned potential (OrbMol-v2) plus a model of solvation (27 atoms): 794 s on 32 vCPUs (AMD EPYC).", "convergence of saddles, with the descents to their ends, by B3LYP-D4 in C-PCM water, in PySCF, 6 runs (27 atoms): 441 to 775 s each on 8 vCPUs (AMD EPYC, Intel Xeon).", "relaxation of the lowest candidates by B3LYP-D4 in C-PCM water, in PySCF, 7 runs (27 atoms): 338 to 738 s each on 8 vCPUs (AMD EPYC, Intel Xeon).", "vibrations by B3LYP-D4 in C-PCM water, in PySCF, 14 runs (14 to 27 atoms): 98 to 1,059 s each on 16 vCPUs (AMD EPYC, Intel Xeon).", "search by a learned potential (OrbMol-v2) plus a model of solvation, 3 runs (11 to 14 atoms): 59 to 310 s each on 16 vCPUs (AMD EPYC, Intel Xeon).", "relaxation of the lowest candidates by B3LYP-D4 in C-PCM water, in PySCF, 5 runs (3 to 14 atoms): 17 to 174 s each on 4 vCPUs (AMD EPYC).", "vibrations by B3LYP-D4 in C-PCM water, in PySCF, 4 runs (3 to 13 atoms): 7 to 155 s each on 4 vCPUs (AMD EPYC, Intel Xeon).", "search by a learned potential (OrbMol-v2) plus a model of solvation, 2 runs (3 to 6 atoms): 10 to 18 s each on 4 vCPUs (AMD EPYC).", "def2-TZVPD single points in PySCF, in four functionals in SMD water, and in ωB97M-V also in C-PCM and a vacuum, 18 runs (3 to 27 atoms): 18 to 982 s each on 4 vCPUs (AMD EPYC, Intel Xeon)."]}